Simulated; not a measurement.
{"formula": "BaZrS3", "space_group": "Cc", "property": "effective masses", "method": {"name": "r²SCAN+rVV10 without spin–orbit coupling or phonons, as the bare bands' conductivity masses, averaged over each edge's carriers at 300 K", "program": "The DFT code and BoltzTraP2 26.3.1"}, "notes": ["A carrier's mass is the harmonic mean over directions.", "The distance to the next band is the least at one k-point, among the states within 0.1 eV of the edge.", "Coordinates of k are in the reciprocal axes of the conventional cell."], "caution": "Some of these results are doubtful; see the notes after them.", "structure": {"cell": {"a": 6.899, "b": 11.895, "c": 6.325, "beta": 100.16}, "sites": [["Ba", "4a", 0, 0.172, 0], ["Zr", "4a", 0.0069, 0.4921, 0.7363], ["S", "4a", 0.0054, 0.3299, 0.4853], ["S", "4a", 0.2498, 0.0826, 0.442], ["S", "4a", 0.2639, 0.4161, 0.045]], "relaxed_in": "r²SCAN+rVV10", "starting_structure": "a calculated one from the Alexandria database"}, "values": {"electron_mass_mₑ": 0.34, "electron_masses_by_direction_mₑ": {"at 13° from the normal to the ab plane": 0.24, "along b": 0.34, "at 13° from a": 0.61}, "electron_density_of_states_mass_mₑ": 0.33, "effective_density_of_conduction_states_at_300_K_per_cm3": 4.7e+18, "conduction_bottom_at": "Γ", "distance_to_the_next_conduction_band_eV": 1.53, "hole_mass_mₑ": 0.87, "hole_masses_by_direction_mₑ": {"along b": 0.46, "at 13° from a": 1.0, "at 13° from the normal to the ab plane": 3.9}, "hole_density_of_states_mass_mₑ": 2.1, "effective_density_of_valence_states_at_300_K_per_cm3": 7.7e+19, "valence_top_at": "near k = (0.02, 0, 0.22)", "distance_to_the_next_valence_band_eV": 0.01}, "ground_state": {"method": "r²SCAN+rVV10", "program": "dft", "energy_above_hull_meV_per_atom": 66, "magnetic_order": "none"}, "notes_on_the_results": {"notes": ["The gap of these bands, 0.52 eV, is well under HSE06's with spin–orbit coupling, 0.94, so a light band's mass is probably too light.", "The remaining notes are on the crystal's structure and ground state.", "The crystal lies 66 meV per atom above another structure of this formula, one from the Materials Project in space group Pnma.", "At its size, the gap in r²SCAN+rVV10 is typically 20 to 40% too narrow, by our tests, and can be under half the real one."], "on_the_method": {"known_error": "These bands' gap is far from HSE06's, which our tests don't cover, and a light band's mass can then be off by a factor of two or more."}}, "run_times": {"this_property": ["r²SCAN+rVV10 single point with band energies, 5 runs (10 atoms, 96 k-points): from 11 s (bands at 76 k-points) to 39 s (bands at 320 k-points) on 16 vCPUs (Intel Xeon), summing to 2.1 min.", "r²SCAN+rVV10 single point with band energies (10 atoms, 96 k-points, bands at 1 k-point): 46 s on 4 vCPUs (Intel Xeon).", "BoltzTraP2, band interpolation and Boltzmann transport (10 atoms, 5 bands, 596 irreducible k-points): 8 s on 4 vCPUs (Intel Xeon).", "Together these used 37 vCPU-minutes."]}}